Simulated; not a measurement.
{"formula": "Ti2ZnSb3", "space_group": "P-4m2", "property": "Mössbauer parameters", "of": {"nucleus": "121Sb"}, "method": {"name": "r²SCAN", "program": "dft", "known_error": "In our tests its isomer shifts missed 16 measured ones by 0.5 mm/s on average, and its quadrupole couplings missed 83 measured ones of various elements, three of them Sb's, by 10% in the median."}, "notes": ["The parameters are for atoms at rest. Velocities are for the γ ray of 37.13 keV. The coupling is eQVzz, for the ground level's tabulated quadrupole moment Q of −543 mb (Stone, IAEA, INDC(NDS)-0833, 2021). A site's number counts its element's sites in the structure's order.", "The hyperfine field rests on the calculated magnetic order, leaves out its orbital and dipolar parts, and isn't given as a value. At Sb in Pd₂MnSb it was 15% too large (Phys. Rev. C 13, OSTI 7362589).", "The isomer shift is against InSb, from the density at the nucleus by a straight line that is fitted to the measured shifts of 16 sites. In our tests that line put InSb itself at +0.47 mm/s, and not at zero. How well it ranks similar crystals hasn't been tested.", "Spin–orbit coupling is left out, which can move the gradients at and beside Sb. In our tests it moved some heavy elements' by next to nothing, and Bi's in Bi₂Se₃ by over half.", "The gradients are those of the magnetic state, whose order, uneven filling of the orbitals or slight distortion can give a site a gradient or an asymmetry that the structure's symmetry forbids.", "A range runs over a site's atoms, which the magnetic state makes differ."], "caution": "The crystal's structure or ground state is in some doubt; see the notes after the results.", "structure": {"cell": {"a": 3.826, "c": 8.281}, "sites": [["Ti", "2g", 0, 0.5, 0.2637], ["Zn", "1a", 0, 0, 0], ["Sb", "1b", 0.5, 0.5, 0], ["Sb", "2g", 0, 0.5, 0.6248]], "relaxed_in": "r²SCAN", "starting_structure": "a calculated one, made by putting other elements into a structure from the Materials Project or the Crystallography Open Database and relaxing it with the learned potential PET-OMat"}, "values": {"sites": {"Sb1": {"isomer_shift_mm_per_s": 0.94, "quadrupole_coupling_mm_per_s": 5.3, "Vzz_1e21_V_per_m2": -12.1, "asymmetry": 0.01, "Vzz_axis": "along c", "contact_hyperfine_field_T": null}, "Sb2": {"isomer_shift_mm_per_s": 0.03, "quadrupole_coupling_mm_per_s": {"from": -4.02, "to": -3.79}, "Vzz_1e21_V_per_m2": {"from": 8.65, "to": 9.17}, "asymmetry": {"from": 0.41, "to": 0.44}, "Vzz_axis": "along c (towards a neighbouring Ti)", "contact_hyperfine_field_T": null}}, "mean_isomer_shift_mm_per_s": 0.33}, "ground_state": {"method": "r²SCAN", "program": "dft", "energy_above_hull_meV_per_atom": 41, "magnetic_order": "antiferromagnetic", "kind_of_order_is_decided_in_this_method": false}, "notes_on_the_results": {"notes": ["At Sb1 the calculation gives a contact hyperfine field of zero.", "At Sb2 the calculation gives a contact hyperfine field of size 0.0 T.", "By Löwdin's projections, Sb1's valence shell holds 1.69 s and 3.96 p electrons, of which the p orbital along the axis of Vzz holds 1.31 electrons, and the two across it 1.32 each on average; Sb2's valence shell holds 1.68 s and 3.62 p electrons, of which the p orbital along the axis of Vzz holds 1.18 electrons, and the two across it 1.22 each on average. These counts move charge from anions to cations, so they compare only between sites with like neighbours, and to about 0.03 electron. In our tests an imbalance of under 0.2 electron followed the gradient poorly. In a few test crystals an s electron was worth about −19 mm/s of shift, and a p electron +1.", "The remaining notes are on the crystal's structure and ground state.", "The magnetic order is undecided, since the lowest states are too close to rank with confidence. DFT often gives a metal weak moments that the real one lacks, so this one's may not be real."]}, "run_times": {"this_property": ["r²SCAN single point with electric field gradients, 2 runs (12 atoms, spin-polarised): 1.8 min (400 k-points) and 3.2 min (780 k-points) on 16 vCPUs (AMD EPYC).", "r²SCAN single point (12 atoms, 384 k-points, spin-polarised): 2.4 min on 16 vCPUs (AMD EPYC).", "Together these used 2.0 vCPU-hours."]}}